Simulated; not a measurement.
{"formula": "Sr2YbCu2O4Cl2", "space_group": "I4/mmm", "property": "band gap", "method": {"name": "HSE06, without phonons or spin–orbit coupling", "program": "dft", "known_error": "In our tests HSE06 left no gap in two magnets that are measured to have one of about 1 eV or more."}, "notes": ["The calculation keeps the crystal's symmetry, so it could miss a gap that needs orbitals or charges to order, or atoms to pair.", "The remaining notes are on the crystal's structure and ground state.", "r²SCAN binds trivalent Yb too weakly, by about 0.6 eV for each Yb atom beyond its usual error, and divalent YbCl₂ by 0.4, in our tests against measurement. It also puts Yb's filled 4f levels too high, which narrows the gap of a compound of divalent Yb or closes it. r²SCAN binds monovalent Cu in oxides too weakly against divalent Cu and the metal, by about 0.1 eV for each Cu atom in our test against measurement. So it makes Cu₂O unstable against CuO and Cu, though the real one is stable.", "r²SCAN can give a metal moments that are too large, or that the real one lacks, and can choose the wrong order."], "caution": "Some of these results are doubtful; see the notes after them.", "structure": {"cell": {"a": 3.927, "c": 22.001}, "sites": [["Sr", "4e", 0, 0, 0.147], ["Yb", "2a", 0, 0, 0], ["Cu", "4e", 0, 0, 0.4359], ["O", "8g", 0, 0.5, 0.0674], ["Cl", "4e", 0, 0, 0.2989]], "relaxed_in": "r²SCAN", "starting_structure": "a calculated one from the Open Quantum Materials Database"}, "values": {"band_gap_eV": 0.0, "sizes_of_the_largest_moments_within_atomic_spheres_μB": {"Yb": 0.97, "Cu": 0.14}}, "ground_state": {"method": "r²SCAN", "program": "dft", "energy_above_hull_meV_per_atom": 59, "band_gap_eV": 0.0, "band_gap_with_spin_orbit_eV": 0.0, "magnetic_order": "antiferromagnetic", "kind_of_order_is_decided_in_this_method": false}, "notes_on_the_results": {"notes": ["The moments change markedly in HSE06: one on Yb is 0.97 μB and has turned over, against 0.60 μB in r²SCAN.", "HSE06's run for the gap ends with other moments than the ground state's: the net moment per formula unit goes from 0.00 to 1.40 μB.", "The remaining notes are on the crystal's structure and ground state.", "The magnetic order is undecided, since the lowest states are too close to rank with confidence.", "With an open 4f shell on Yb, the crystal may really have a gap: in our tests r²SCAN left none in NaYbS₂, to which HSE06 gave 2.2 eV."]}, "run_times": {"this_property": ["HSE06 single point with band energies (22 atoms, 60 k-points, bands at 5 k-points, spin-polarised): 23 min on 16 vCPUs (AMD EPYC).", "PBEsol+U single point (22 atoms, 15 k-points, spin-polarised): 2.6 min on 4 vCPUs (Intel Xeon).", "HSE06 single point (22 atoms, 60 k-points, spin-polarised): 76 min on 16 vCPUs (AMD EPYC).", "Together these used 26 vCPU-hours."]}}